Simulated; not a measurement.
{"formula": "SrSO4", "space_group": "Pnma", "property": "the electronic and static permittivities, Born charges and optical vibrations at Γ", "method": {"name": "the dielectric response, starting from the crystal as relaxed in r²SCAN+D3", "program": "our DFT code", "run_in": "r²SCAN+D3", "as_run": ["Our DFT code calculated the response to a field and the vibrations at Γ by perturbation theory in r²SCAN+D3, for the relaxed crystal."], "by_quantity": ["birefringence: r²SCAN+D3, of the electrons alone, at long wavelengths; in size", "refractive index: r²SCAN+D3, of the electrons alone, at long wavelengths"], "in_general": "Perturbation theory gives the electronic permittivity and, except in most magnets, the Born charges. Where it can't take the ground state's functional, another stands in. Harmonic vibrations give the ions' part. Against measurements, r²SCAN's electronic permittivity was typically 5% off (HSE06's 2%), at worst 31% high or 66% low, and the top frequency 3%. Across 120 crystals, r²SCAN's static permittivity was typically 4% off below 20, and 21% above. Our DFT code gives the electrons' response and force constants. A repeat uses VASP. Our own scripts take slopes where runs give only forces or Berry phases, impose symmetry and sum rules, find the modes, and apply Gonze and Lee's formulas."}, "notes": ["Our DFT code calculated the response to a field and the vibrations at Γ by perturbation theory in r²SCAN+D3, for the relaxed crystal."], "caution": "Some of these results are doubtful; see the notes after them.", "values": {"electronic_permittivity": 2.7, "static_permittivity": null, "refractive_index": 1.643, "birefringence": 0.012, "lowest_optical_vibration_at_Γ_in_cm⁻¹": 20, "highest_vibration_at_Γ_without_the_longitudinal_shift_in_cm⁻¹": 1248, "highest_vibration_at_Γ_with_the_longitudinal_shift_in_cm⁻¹": 1267}, "structure": {"cell": {"a": 8.325, "b": 5.318, "c": 6.851}, "sites": [["Sr", "4c", 0.1834, 0.25, 0.1575], ["S", "4c", 0.0636, 0.25, 0.6847], ["O", "4c", 0.1969, 0.25, 0.5427], ["O", "4c", 0.4061, 0.25, 0.9101], ["O", "8d", 0.0785, 0.0237, 0.8115]], "relaxed_in": "r²SCAN+D3", "starting_structure": "a measured one from the Crystallography Open Database"}, "notes_on_the_results": {"notes": ["Electronic permittivity ε∞, with the ions held: 2.73 along a, 2.69 along b and 2.69 along c, with a mean of 2.70. Well below the gap and above the vibrations, the mean gives a refractive index of 1.643, and the birefringence is 0.012.", "Born charges in e, as means over directions: Sr +2.63 (principal values +2.44, +2.54 and +2.91), S +3.49, O1 −1.49 (principal values −2.18, −1.18 and −1.12), O2 −1.49 (principal values −2.44, −1.05 and −1.00), O3 −1.56 (principal values −2.26, −1.26 and −1.18).", "The static permittivity is too unsure to count as a result. It rests on a polar vibration so soft, at 46 cm⁻¹, that a small error in the forces would change it by more than a fifth. As calculated, the static permittivity would be 7.80 along a, 31.8 along b and 8.61 along c, with a mean of 16.1. The polar vibrations' mean frequency, weighted by what each adds and taken over inverse squares, is only roughly 56 cm⁻¹.", "Optical vibrations at Γ, without the longitudinal shift, run from 20 to 1248 cm⁻¹, and number 69. The lowest one's kinetic energy is 63% Sr and 37% O, and the highest one's 56% O and 44% S. With the field that a long polar wave brings, the highest frequency in any direction is 1267 cm⁻¹."], "on_the_method": {"caveats": ["The static permittivity is too unsure to count as a result. It rests on a polar vibration so soft, at 46 cm⁻¹, that a small error in the forces would change it by more than a fifth."]}}, "run_times": {"this_calculation": ["Our DFT code, r²SCAN+D3 DFPT Γ-point phonons, permittivity and Born charges with their ground state (24 atoms, 36 k-points): 7.8 min on 16 vCPUs (AMD EPYC)."]}}